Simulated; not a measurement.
{"formula": "TiNbO4", "space_group": "P2_1/c", "property": "magnetic ground state among collinear orders", "method": {"name": "r²SCAN+U (U = 1.4 eV on Ti)", "program": "dft", "known_error": "On oxides and halides with a U in our tests, it told rightly whether a magnet has a net moment or is an antiferromagnet in 158 of 184, missed measured ordered moments by 0.3 μB on average, and gave an order to 10 of 11 that really have none. Its competing phases and elements may have used one too. Put on one zero, their energies agreed within 0.13 meV per atom in nine of ten, but about one magnetic run in fifty ended in another state."}, "notes": ["The moments are spins alone, and a site's is that within a sphere whose radius is about 0.4 of its atom's shortest bond.", "A U can give moments to a compound with one d electron that really has none, as it does the metal SrVO₃, and VO₂, whose ions really pair."], "caution": "Some of these results are doubtful; see the notes after them.", "structure": {"cell": {"a": 5.616, "b": 4.728, "c": 5.652, "beta": 114.12}, "sites": [["Ti", "2a", 0, 0, 0], ["Nb", "2d", 0.5, 0, 0.5], ["O", "4e", 0.162, 0.1981, 0.3648], ["O", "4e", 0.3574, 0.7073, 0.665]], "relaxed_in": "r²SCAN+U (U = 1.4 eV on Ti)", "starting_structure": "a calculated one from the Alexandria database"}, "values": {"magnetic_order": "antiferromagnetic", "kind_of_order_is_decided_in_this_method": true, "net_moment_μB_per_formula_unit": 0.0, "site_moments_μB": {"Ti": [0.66, -0.66]}, "list_of_orders": [{"order": "the ground state's order (spins opposed in none of the Ti–Ti pairs at 3.68 Å, none at 4.73 Å, all at 5.62 Å and none at 5.65 Å)", "energy_meV_per_magnetic_atom": -8.3}, {"order": "spins opposed in half of the Ti–Ti pairs at 3.68 Å, all at 4.73 Å, none at 5.62 Å and all at 5.65 Å", "energy_meV_per_magnetic_atom": -3.8}, {"order": "spins opposed in half of the Ti–Ti pairs at 3.68 Å, none at 4.73 Å, none at 5.62 Å and all at 5.65 Å", "energy_meV_per_magnetic_atom": -3.5}, {"order": "spins opposed in half of the Ti–Ti pairs at 3.68 Å, all at 4.73 Å, all at 5.62 Å and none at 5.65 Å", "energy_meV_per_magnetic_atom": -3.4}, {"order": "parallel spins", "energy_meV_per_magnetic_atom": 0}, {"order": "spins opposed in all of the Ti–Ti pairs at 3.68 Å, none at 4.73 Å, all at 5.62 Å and none at 5.65 Å", "energy_meV_per_magnetic_atom": 0.5}]}, "ground_state": {"method": "r²SCAN+U", "program": "dft", "energy_above_hull_meV_per_atom": 6}, "notes_on_the_results": {"notes": ["By their coarse meshes of k-points, the list's energies can be several meV off.", "The crystal lies 6 meV per atom above another structure of this formula, one from Alexandria in space group C2/m.", "Spins are parallel out to 4.73 Å, and opposed in all of the Ti–Ti pairs at 5.62 Å and in none at 5.65 Å. The spins form alternating (100) layers, 5.1 Å apart.", "This is the lowest state found from 11 collinear starts. The list's distances and energies, per Ti, are from rougher runs with fewer k-points, on the structure relaxed from parallel spins. With the two compared states relaxed and with the full k-points, this state lies 8.7 meV per Ti below parallel spins. The list leaves out further states, from −0.2 up.", "The electrons with a U may settle in several states, and this is the lowest that a search found in this cell."]}}